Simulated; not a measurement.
{"formula": "MnCoB3", "space_group": "Cmcm", "property": "orbital make-up of the electronic states", "method": {"name": "r²SCAN, with Löwdin's projections of the states", "program": "our DFT code", "known_error": "In our tests on 61 crystals, our DFT code and VASP agreed within 0.05 eV on a centre and 1 point on a share nine times in ten, but another choice of orbitals often changes a share by 10 to 60% of itself, and typically moves a centre by 0.1 eV, or by 0.3 for an early metal's d and 0.7 for a metal's p."}, "notes": ["Our DFT code projects the states on free atoms' orbitals, made orthogonal by Löwdin's method, and our own script averages over energy, so counts and shares are approximate.", "A shell's centre is the mean energy of the middle 80% of its filled states, over all its element's atoms, and its marks are the means around their 10% and 90% points. Its count includes its share of the bonds, so a formally empty shell has one too.", "Energies are from the Fermi level, and states are counted down to −12 eV, or −17 for B 2p. A shell may have gaps between its marks, so its centre is a mean and needn't be a level. Weight in a distant band can pull a mark far out, and the centre too.", "Densities of states are of both spins, and are converged to about 5%, except beside narrow peaks and in dips. Those at the Fermi level are averaged over about 0.1 eV, so beside a steep edge they take in its tail.", "The rest of the states lies in shells that aren't named, such as most elements' outer s, or in no orbital, as between the atoms. Most metals' empty p shells aren't projected on, so their neighbours' counts and shares take in part of that weight.", "The remaining notes are on the crystal's structure and ground state.", "r²SCAN puts the magnetic metals Cr, Fe and Co too low in energy beside many of their compounds, so one that has been made can seem unstable, most of all where that element is among its competing phases.", "r²SCAN can give a metal moments that are too large, or that the real one lacks, and can choose the wrong order."], "structure": {"cell": {"a": 2.955, "b": 17.491, "c": 2.979}, "sites": [["Mn", "4c", 0, 0.0741, 0.25], ["Co", "4c", 0, 0.7953, 0.25], ["B", "4c", 0, 0.3756, 0.25], ["B", "4c", 0, 0.4749, 0.25], ["B", "4c", 0, 0.679, 0.25]], "relaxed_in": "r²SCAN", "starting_structure": "a calculated one from the Alexandria database"}, "values": {"filled_shells": {"Mn 3d": {"electrons_per_atom": 5.7, "centre_eV": -3.19, "lower_mark_eV": -6.6, "upper_mark_eV": -0.9}, "Co 3d": {"electrons_per_atom": 7.8, "centre_eV": -2.36, "lower_mark_eV": -5.2, "upper_mark_eV": -0.6}, "B 2p": {"electrons_per_atom": 2.7, "centre_eV": -5.99, "lower_mark_eV": -10.8, "upper_mark_eV": -2.3}}, "states_at_the_fermi_level_per_eV_per_atom": 0.3, "mean_states_per_eV_per_atom_in_ranges_from_the_fermi_level": {"−1.5 to 0 eV": 0.64, "−0.3 to 0 eV": 0.33, "0 to 0.3 eV": 0.25, "0 to 1.5 eV": 0.33}, "shares_at_the_fermi_level_percent": {"Co 3d": 43, "Mn 3d": 31, "B 2p": 22, "the rest": 4}, "states_at_the_fermi_level_per_eV_per_atom_of_its_element": {"Mn 3d": 0.46, "Co 3d": 0.63, "B 2p": 0.11}}, "ground_state": {"method": "r²SCAN", "program": "our DFT code", "energy_above_hull_meV_per_atom": 28, "magnetic_order": "antiferromagnetic"}, "notes_on_the_results": {"notes": ["Within 1.5 eV of the Fermi level the density of states, per eV and atom and averaged over about 0.1 eV, is highest (0.99) at −1.15 eV. It stays above half of that from −2.12 to −0.43 eV, which reaches beyond those 1.5 eV. Within 1.5 eV of the Fermi level it is lowest (0.20) at +0.40 eV."]}, "run_times": {"this_property": ["Our DFT code, r²SCAN single point with density of states (20 atoms, 288 k-points, 1,936-point k-mesh for the density of states, spin-polarised): 1.8 min on 16 vCPUs (AMD EPYC)."]}}